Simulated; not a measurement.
{"what": "The passage of one Fe atom through monolayer 1H-MoS₂ with Re in place of one Mo.", "series": ["Metals through monolayer 1H-MoS₂ with Re in place of one Mo (the metal changes)", "Fe through openings in monolayer 1H-MoS₂ (the opening changes)"], "method": "Plane-wave PAW DFT in our DFT code, with a smooth cutoff about 510 eV, Gaussian smearing of 0.01 eV, a dipole correction and a search for lower electronic states at each minimum and top. Structures, and every value that names no other method, are from r²SCAN+rVV10 on Γ alone, at its own lattice constant. The values of HSE06+rVV10, rev-vdW-DF2, RPBE are single points at those structures, and not their own minima or saddles. HSE06's rVV10 has our DFT code's own fitted damping. RPBE has no dispersion. Each value under energies includes the change that r²SCAN+rVV10 gave on a Γ-centred 3×3 k-mesh. The periodic cell is neutral, with one guest, and the sheet free-standing, with no substrate, metal film or field. Energies are static, with no zero-point or thermal terms, and with collinear spin and no spin–orbit coupling.", "search": "The learned potential PET-MAD-S 1.6 proposed the structures: it dropped the atom on up to ten spots of each face (or of one, where they're alike) and put it at 16 random places in the sheet, all within 2.4 Å of the defect's middle, and relaxed 11 ways through, of which 2 had their minima relaxed in DFT. The minima and tops given here were then relaxed in r²SCAN+rVV10, with every atom free and the cell fixed, the tops by a climbing elastic band. The atom was also dropped into the widest channel in r²SCAN+rVV10 itself. The path is the lowest over all those hops, which may be joined through copies by symmetry. Hops that looked far lower than the highest weren't climbed. No path was tried on which the atom stays behind in place of one of the sheet's, so a lower route may exist. The landings and the path were chosen on the coarser k-mesh. In choosing the deepest minimum, two more within 0.15 eV of the lowest were also compared on the finer one.", "lab_check": "The barriers are unchecked, as we found no measured one for a metal's passage through a known opening. Against related measurements, mostly on supported sheets or bulk crystals, r²SCAN+rVV10 missed two of our marks. Taking a top under the free atom's energy plus 0.3 eV as passable, it gave 4 of 5 reported outcomes (3 of them inferred with DFT's help), but not the only one that was blocked, Au at bilayer silica. For K on graphene it gave a binding 46% (0.46 eV) stronger, and a height just over 7% lower, than those on graphite, against marks of 25% and 7%. It met our marks on 6 bond lengths in graphene's holes (1.2% off on average; 4 are EXAFS fits of N-doped carbon powders) and on adatoms' sites and magnetism (5 of 6 right, but not Co's site).", "known_errors": "The search can miss a lower path or minimum. A second one, with other random starts and twice the effort, moved 5 of 58 random cases' barriers by over 0.1 eV: one down by 0.4 eV (53%), and four up by 8 to 14%. Another learned potential led DFT to a barrier over 0.1 eV lower in 2 of 27 (by 4 to 5%), and to such a deeper minimum in 1 of 28 (by 7% of its binding). Cells about twice as large moved 10 barriers by 0.05 eV on average (1.5% of their mean, but 45% of the smallest), and their binding energies by up to 7%, though the cases that depend most on the k-mesh weren't among them. In 4 cases VASP, on the same structures, differed by up to 0.02 eV in the barrier (at most 8%) and up to 0.13 eV in the binding energy (29% of that one).", "definitions": "A minimum counts if the guest has pulled none of the sheet's atoms from its place and lies within 3.2 Å of the defect's axis, or else only where no other was found. A landing is the lowest such one that an atom dropped from that side relaxed into, which can lie within the sheet, or at which the proposed paths stopped at over 2.1 Å from the middle on that side, if the way from there has the same top. A barrier is the path's top over that landing, so it leaves out the energy to get away again afterwards. The binding energy is the free atom's and the empty sheet's, less that of the deepest minimum that counts, which needn't lie on the path. A height is over the sheet's middle plane, as that lies about the atom. The solid metal is bcc Fe.", "empty_sheet": {"cell": "Mo26S54Re1", "unstrained_lattice_constant_A": 3.172, "faces_are_alike": true, "widest_straight_channel_radius_to_the_nuclei_A": 1.83, "cell_moment_muB": {"r²SCAN+rVV10": 1.0, "HSE06+rVV10": 1.0, "rev-vdW-DF2": 1.0, "RPBE": 1.0}, "about_the_moments": "On the finer k-mesh r²SCAN+rVV10 gives the cell 0.78 μB, so these moments, and the splitting of any levels, come partly from the coarser one.", "highest_filled_and_lowest_empty_level_from_the_upper_vacuum_eV": {"r²SCAN+rVV10": [-4.59, -4.41], "HSE06+rVV10": [-4.72, -4.29]}, "about": "This is the lowest form that was found from starts near the plain cut. One whose atoms have hopped to other sites could be lower.", "largest_move_as_the_opening_relaxed_A": 0.03}, "free_atom_moment_muB": {"r²SCAN+rVV10": 4.0, "HSE06+rVV10": 4.0, "rev-vdW-DF2": 4.0, "RPBE": 4.0}, "energies": {"barrier_from_above_eV": {"r²SCAN+rVV10": 1.9, "HSE06+rVV10": 1.82, "rev-vdW-DF2": 1.85, "RPBE": 2.19}, "binding_energy_eV": {"r²SCAN+rVV10": 2.35, "HSE06+rVV10": 1.19, "rev-vdW-DF2": 2.9, "RPBE": 2.14}, "top_over_the_free_atom_eV": {"r²SCAN+rVV10": -0.45, "HSE06+rVV10": 0.63, "rev-vdW-DF2": -1.05, "RPBE": 0.05}, "deepest_minimum_over_the_solid_metal_eV": {"r²SCAN+rVV10": 2.54}, "top_over_the_solid_metal_eV": {"r²SCAN+rVV10": 4.44}, "deepest_minimum_over_an_adatom_on_the_perfect_sheet_eV": {"r²SCAN+rVV10": -0.27, "HSE06+rVV10": -0.15, "rev-vdW-DF2": -0.61, "RPBE": -0.57}, "top_over_an_adatom_on_the_perfect_sheet_eV": {"r²SCAN+rVV10": 1.63, "HSE06+rVV10": 1.67, "rev-vdW-DF2": 1.24, "RPBE": 1.62}}, "agreement": {"barrier_from_above": "The 4 functionals span 0.37 eV (19% of r²SCAN+rVV10's value), and agree on the sign.", "binding_energy": "The 4 functionals span 1.71 eV (73% of r²SCAN+rVV10's value), and agree on the sign.", "top_over_the_free_atom": "The 4 functionals span 1.68 eV (373% of r²SCAN+rVV10's value), and differ in sign."}, "rates": {"about": "log₁₀ of the passages a second of an atom at the upper landing, by Arrhenius's law with an assumed, and not calculated, attempt frequency of 10¹³ per second. It leaves out getting away on the far side, and the atom's leaving by easier ways.", "at_100_C": {"r²SCAN+rVV10": -12.7, "HSE06+rVV10": -11.6, "rev-vdW-DF2": -12.0, "RPBE": -16.6, "spread_in_decades": 5.0}, "at_400_C": {"r²SCAN+rVV10": -1.2, "HSE06+rVV10": -0.6, "rev-vdW-DF2": -0.9, "RPBE": -3.4, "spread_in_decades": 2.8}}, "landing_from_above": {"height_A": 2.47, "nearest_neighbours_A": {"S": [2.09, 2.09, 2.12], "Re": [2.52]}, "guest_hirshfeld_moment_muB": 2.02, "guest_bader_charge_e": 0.68, "largest_move_of_a_sheet_atom_A": 0.2, "cell_moment_muB": {"r²SCAN+rVV10": 1.0, "HSE06+rVV10": 1.0, "rev-vdW-DF2": 1.0, "RPBE": 1.0}, "highest_filled_and_lowest_empty_level_from_the_upper_vacuum_eV": {"r²SCAN+rVV10": [-4.84, -4.22], "HSE06+rVV10": [-5.07, -4.06]}}, "top_of_the_path": {"height_A": 0.0, "nearest_neighbours_A": {"Mo": [2.25, 2.25], "Re": [2.25], "S": [2.33, 2.33, 2.33, 2.33, 2.38, 2.38]}, "guest_hirshfeld_moment_muB": 1.35, "guest_bader_charge_e": 0.53, "sheet_bonds_opened": ["Mo–Re from 3.18 to 3.90 Å", "Mo–Re from 3.18 to 3.90 Å"], "largest_move_of_a_sheet_atom_A": 0.44, "cell_moment_muB": {"r²SCAN+rVV10": 1.0, "HSE06+rVV10": 5.0, "rev-vdW-DF2": 1.0, "RPBE": 1.0}, "highest_filled_and_lowest_empty_level_from_the_upper_vacuum_eV": {"r²SCAN+rVV10": [-5.09, -4.66], "HSE06+rVV10": [-5.29, -4.5]}, "energy_of_bending_the_sheet_alone_eV": 3.07}, "path": {"about": "From above to below, in r²SCAN+rVV10, without the finer mesh. Energies count from the landing from above, and the images' include the smearing's entropy.", "steps": [{"minimum_eV": 0.0, "height_A": 2.47, "nearest_neighbours_A": {"S": [2.09, 2.09, 2.12], "Re": [2.52]}}, {"hop": "climbed", "top_eV": 0.14, "images_height_A": [2.47, 2.47, 2.47, 2.46, 2.46, 2.43, 2.4, 2.36, 2.32], "images_eV": [0.0, 0.0, 0.01, 0.02, 0.05, 0.08, 0.14, 0.1, 0.09], "images_cell_moment_muB": [1.0, 1.0, 1.0, 1.0, 1.0, 1.0, 1.0, 3.0, 3.0]}, {"minimum_eV": 0.09, "height_A": 2.32, "nearest_neighbours_A": {"S": [2.13, 2.17, 2.17], "Re": [2.52]}}, {"hop": "climbed", "top_eV": 1.92, "images_height_A": [2.32, 2.28, 1.15, 0.0, -1.19, -2.07, -1.29, -2.14, -1.2], "images_eV": [0.09, 0.16, 0.55, 1.92, 0.53, 0.48, 0.62, 0.45, 0.56], "images_cell_moment_muB": [3.0, 3.0, 1.0, 1.0, 1.0, 1.0, 1.0, 1.0, 1.0], "its_dips_relaxed": [{"minimum_eV": 0.21, "height_A": -2.24, "nearest_neighbours_A": {"S": [2.07, 2.07, 2.11], "Mo": [2.92, 2.93], "Re": [2.99]}}, {"minimum_eV": 0.21, "height_A": -2.24, "nearest_neighbours_A": {"S": [2.07, 2.07, 2.1], "Mo": [2.92, 2.92], "Re": [2.99]}}]}, {"minimum_eV": 0.56, "height_A": -1.2, "nearest_neighbours_A": {"Mo": [2.04, 2.59], "S": [2.12, 2.13, 2.37], "Re": [2.59]}}, {"hop": "climbed", "top_eV": 0.85, "images_height_A": [-1.2, -1.5, -2.14, -2.3, -2.67, -2.55, -2.47], "images_eV": [0.56, 0.78, 0.29, 0.25, 0.85, 0.37, 0.0], "images_cell_moment_muB": [1.0, 1.0, 1.0, 1.0, 1.0, 1.0, 1.0], "its_dips_relaxed": [{"minimum_eV": 0.24, "height_A": -2.29, "nearest_neighbours_A": {"S": [2.09, 2.09, 2.11], "Mo": [2.93, 2.93], "Re": [2.94]}}]}, {"minimum_eV": 0.0, "height_A": -2.47, "nearest_neighbours_A": {"S": [2.09, 2.09, 2.12], "Re": [2.52]}}], "crosses_this_far_from_the_axis_A": 1.8, "higher_paths_tops_eV": [2.65]}, "structures": {"about": "Cartesian positions in Å, from r²SCAN+rVV10, of the guest and of 24 of the sheet's atoms about its way.", "cell": [[14.276, 8.242, 0.0], [-14.276, 8.242, 0.0], [0.0, 0.0, 17.0]], "empty": ["Mo 3.18 0.01 0.00", "Mo -4.76 2.75 0.00", "S -3.18 1.84 1.56", "S -3.18 1.84 -1.56", "Re 0.00 0.00 0.00", "S 1.57 -0.91 1.54", "S 1.57 -0.91 -1.54", "Mo -1.60 2.75 0.00", "S 0.00 1.81 1.54", "S 0.00 1.81 -1.54", "S -1.59 4.58 1.56", "S -1.59 4.58 -1.56", "Mo 1.60 2.75 0.00", "S 3.18 1.84 1.56", "S 3.18 1.84 -1.56", "Mo -1.58 -2.76 0.00", "S 0.00 -3.67 1.56", "S 0.00 -3.67 -1.56", "Mo 1.58 -2.76 0.00", "S -4.76 -0.91 1.56", "S -4.76 -0.91 -1.56", "Mo -3.18 0.01 0.00", "S -1.57 -0.91 1.54", "S -1.57 -0.91 -1.54"], "landing_from_above": ["Fe -0.04 0.02 2.52", "Mo 3.19 0.02 0.01", "Mo -4.76 2.75 0.00", "S -3.19 1.84 1.57", "S -3.17 1.83 -1.54", "Re -0.01 0.01 -0.01", "S 1.64 -0.95 1.65", "S 1.56 -0.90 -1.51", "Mo -1.60 2.75 0.01", "S 0.02 1.94 1.69", "S 0.00 1.80 -1.51", "S -1.59 4.59 1.56", "S -1.59 4.56 -1.56", "Mo 1.61 2.75 0.01", "S 3.19 1.84 1.57", "S 3.18 1.83 -1.55", "Mo -1.57 -2.77 0.01", "S 0.00 -3.69 1.57", "S 0.00 -3.67 -1.55", "Mo 1.57 -2.77 0.01", "S -4.77 -0.92 1.56", "S -4.75 -0.91 -1.56", "Mo -3.18 0.01 0.01", "S -1.67 -0.99 1.69", "S -1.56 -0.90 -1.51"], "top_of_the_path": ["Fe -1.56 0.90 0.00", "Mo 3.25 -0.06 0.00", "Mo -4.78 2.76 0.00", "S -3.16 1.82 1.51", "S -3.16 1.82 -1.51", "Re 0.39 -0.22 0.00", "S 1.76 -1.02 1.63", "S 1.76 -1.02 -1.63", "Mo -1.57 3.15 0.00", "S -0.03 1.84 1.48", "S -0.03 1.84 -1.48", "S -1.59 4.80 1.64", "S -1.59 4.80 -1.64", "Mo 1.61 2.75 0.00", "S 3.17 1.81 1.56", "S 3.17 1.81 -1.56", "Mo -1.58 -2.77 0.00", "S 0.02 -3.65 1.56", "S 0.02 -3.65 -1.56", "Mo 1.68 -2.78 0.00", "S -4.95 -1.02 1.64", "S -4.95 -1.02 -1.64", "Mo -3.51 -0.21 0.00", "S -1.61 -0.89 1.48", "S -1.61 -0.89 -1.48"]}, "run_times": ["relaxation with r²SCAN+rVV10 in our DFT code (3 atoms): 6 s on 8 vCPUs (AMD EPYC).", "starting structures, relaxed by the learned potential PET-MAD-S 1.6 (81 atoms): 41 s on 4 vCPUs (AMD EPYC).", "r²SCAN+rVV10 relaxations in our DFT code, with searches for lower electronic states, 18 runs (81 to 82 atoms): 72 to 2,560 s each on 16 vCPUs (AMD EPYC, Intel Xeon).", "a search for resting places and paths, by the learned potential PET-MAD-S 1.6 (82 atoms): 1,757 s on 8 vCPUs (Intel Xeon).", "r²SCAN+rVV10 climbing elastic band in our DFT code, with a search for lower electronic states at its top, 8 runs (82 atoms): 1,486 to 5,380 s each on 16 vCPUs (AMD EPYC, Intel Xeon).", "single points in our DFT code, with searches for lower electronic states, by r²SCAN+rVV10, rev-vdW-DF2, RPBE, 6 runs (1 to 82 atoms): 396 to 4,304 s each on 16 vCPUs (AMD EPYC, AMD EPYC 9755, Intel Xeon, Intel Xeon 6975P-C).", "HSE06+rVV10 single point in our DFT code, started from r²SCAN+rVV10's, with searches for lower electronic states, 2 runs (82 atoms): 55 to 78 s each on one H100.", "single points in our DFT code, with searches for lower electronic states, by r²SCAN+rVV10 (81 atoms): 317 s on 16 vCPUs (Intel Xeon).", "HSE06+rVV10 single point in our DFT code, started from r²SCAN+rVV10's, with searches for lower electronic states, 2 runs (1 to 81 atoms): 28 s each on one H200.", "r²SCAN+rVV10 relaxation of the solid metal in our DFT code (1 atoms): 9 s on 8 vCPUs (AMD EPYC)."]}